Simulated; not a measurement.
{"formula": "CoCuGe", "space_group": "P4/nmm", "property": "relaxed structure and formation energy", "method": {"name": "r²SCAN", "program": "dft", "known_error": "On alloys and other crystals with few anions or none in our tests, it missed measured formation enthalpies by 0.05 eV per atom and volumes by 1.5% on average. Its competing phases and elements may have used any of our builds. Put on one zero, their energies agreed within 0.13 meV per atom in nine of ten, but about one magnetic run in fifty ended in another state."}, "notes": ["A learned potential took the relaxation's first steps, and DFT finished it. No distortion of lower symmetry was looked for, except any that an order of spins or orbitals brings, so the crystal may be unstable against one.", "The hull is built from a list of measured and predicted phases of these elements, in the same method. Most of those were relaxed by a learned potential and then loosely by DFT, which in a few left the potential's cell as it was.", "In our tests the cohesive energies of 22 transition metals missed by 0.4 eV per atom on average, and a compound carries its elements' errors in proportion.", "The states at the Fermi level are averaged over about 0.1 eV.", "The formation energy is relative to ferromagnetic fcc Co (lower in r²SCAN than its usual form), fcc Cu and diamond Ge.", "Our list of phases has no other structure of this formula, so none was compared.", "r²SCAN puts the magnetic metals Cr, Fe and Co too low in energy beside many of their compounds, so one that has been made can seem unstable, most of all where that element is among its competing phases. In our tests, the formation energies of CoSb, Co₂P, Zr₂Co, HfCo₂, FeGe, FeSi and Cr₃Si lay about 0.1 to 0.2 eV per atom above measured ones, but those of Pt's alloys with Cr or Fe (CrPt₃, FePt, FePt₃ and Fe₃Pt) lay about as far below."], "structure": {"origin_choice": 2, "cell": {"a": 3.667, "c": 5.731}, "sites": [["Co", "2a", 0.75, 0.25, 0], ["Cu", "2c", 0.25, 0.25, 0.3236], ["Ge", "2c", 0.25, 0.25, 0.7451]], "relaxed_in": "r²SCAN", "before_relaxation": {"source": "a calculated one from the Alexandria database", "space_group": "P4/nmm", "origin_choice": 2, "cell": {"a": 3.699, "c": 5.82}, "sites": [["Co", "2a", 0.75, 0.25, 0], ["Cu", "2c", 0.25, 0.25, 0.3243], ["Ge", "2c", 0.25, 0.25, 0.7441]]}}, "values": {"formation_energy_eV_per_atom": 0.039, "energy_above_hull_meV_per_atom": 109, "cohesive_energy_eV_per_atom": 4.13, "band_gap_eV": 0.0, "states_at_fermi_level_per_eV_per_atom": 0.31, "unenhanced_sommerfeld_coefficient_mJ_per_K2_per_mol_of_atoms": 0.73, "density_g_per_cm3": 8.41, "volume_Å3_per_atom": 12.84, "magnetic_order": "none", "dimensions_of_bonding": 3, "is_polar": false, "nearest_neighbours_Å": {"Co–Ge": 2.34, "Cu–Ge": 2.42}, "neighbours": {"Co": "4 Ge at 2.34 Å, 4 Co at 2.59 Å and 4 Cu at 2.61 Å [cuboctahedron]", "Cu": "5 Ge (1 at 2.42 and 4 at 2.62 Å) and 4 Co at 2.61 Å", "Ge": "4 Co at 2.34 Å and 5 Cu (1 at 2.42 and 4 at 2.62 Å)"}, "shortest_distances_of_other_pairs_Å": {"Cu–Cu": 3.29, "Ge–Ge": 3.67}, "lowest_mixture_of_other_formulas": [{"formula": "CoGe", "space_group": "Pnma", "share_of_atoms": 0.667, "formation_energy_eV_per_atom": -0.104, "structure_is_by_analogy": true}, {"formula": "Cu", "share_of_atoms": 0.333}], "energy_above_that_mixture_meV_per_atom": 109}, "notes_on_the_results": {"notes": ["No lower state came from starting with parallel or opposed spins."]}, "run_times": {"relaxation_and_ground_state": ["The learned potential PET-OMat, first guess at the structure, which DFT may not use (6 atoms): 10 s on 4 vCPUs (Intel Xeon).", "r²SCAN single point, 13 runs: from 3 s (6 atoms, 384 k-points, light settings) to 17 s (12 atoms, 192 k-points, spin-polarised, light settings) on 4 vCPUs (AMD EPYC), summing to 1.7 min.", "r²SCAN relaxation (6 atoms, 490 k-points, 6 steps): 8 s on 4 vCPUs (AMD EPYC).", "r²SCAN single point with band energies (6 atoms, 576 k-points, bands at 260 k-points): 9 s on 4 vCPUs (AMD EPYC).", "Together these used 8.7 vCPU-minutes."]}}